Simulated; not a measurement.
{"formula": "NdB6", "space_group": "Pm-3m", "property": "the elastic constants, and the bulk, shear and Young's moduli, in HSE06+D3", "method": {"name": "small strains in HSE06, starting from the crystal as relaxed in HSE06+D3", "program": "dft", "run_in": "HSE06+D3", "as_run": ["The DFT code strained the relaxed crystal in HSE06+D3. Its stresses are corrected for a coarse k-mesh by runs of r²SCAN+rVV10. r²SCAN has next to no gap there, so that correction is rough."], "in_general": "The crystal is relaxed in HSE06, with D3 dispersion if its ground state is in HSE06+D3 or has layers, chains or molecules, and strained slightly along each independent direction, in its magnetic order. Each cell's atoms are relaxed on a coarse k-mesh, and r²SCAN's change of stress on a fine one corrects for that, except in magnetic, correlated or nearly gapless insulators. The moduli are Hill's means at 0 K. The DFT code relaxes the crystal and each strained cell's atoms, and gives the stresses. Our own scripts combine them and fit the constants.", "caveats": ["Our PAW files hold the 4f electrons of Nd in the core, as those of a trivalent ion, so its 4f moments and levels are left out unless a method treats that shell by name."]}, "caution": "Some of these results are doubtful; see the notes after them.", "values": {"bulk_modulus_in_HSE06+D3_in_GPa": 191, "shear_modulus_in_HSE06+D3_in_GPa": 123, "Young's_modulus_in_HSE06+D3_in_GPa": 303}, "structure": {"cell": {"a": 4.083}, "sites": [["Nd", "1a", 0, 0, 0], ["B", "6f", 0.1999, 0.5, 0.5]], "relaxed_in": "HSE06+D3", "starting_structure": "a measured one from the Crystallography Open Database"}, "notes_on_the_results": {"notes": ["The DFT code strained the relaxed crystal in HSE06+D3. Its stresses are corrected for a coarse k-mesh by runs of r²SCAN+rVV10. r²SCAN has next to no gap there, so that correction is rough.", "Elastic constants in GPa (atoms relaxed under strains of about 2%): C₁₁ = 514, C₁₂ = 29.1, C₄₄ = 74.7.", "A polycrystal, by Hill's mean: bulk modulus 191 GPa, shear modulus 123 GPa, Young's modulus 303 GPa, Poisson's ratio 0.24. The crystal is so anisotropic that the mean is only a rough guide, since Reuss's and Voigt's bounds put the shear modulus between 103 and 142 GPa.", "With 500 k-points on the coarse mesh in place of 256, the bulk and shear moduli are 191 and 123 GPa, and single strains' stiffnesses move by up to 1%.", "Held at the hybrid's lattice and not its own, and with its atoms relaxed, r²SCAN+rVV10 gives a bulk modulus of 204 GPa and a shear modulus of 128 GPa."], "on_the_method": {"caveats": ["With 500 k-points on the coarse mesh in place of 256, the bulk and shear moduli are 191 and 123 GPa, and single strains' stiffnesses move by up to 1%."]}}, "run_times": {"this_calculation": ["r²SCAN+rVV10 relaxation in a fixed cell for the elastic constants, 3 runs (7 atoms, 17×17×17 k-mesh): from 5 s (3 steps) to 25 s (5 steps) on 16 vCPUs (AMD EPYC), summing to 51 s.", "HSE06+D3 relaxation in a fixed cell for the elastic constants, 2 runs (7 atoms, 256 k-points, 3 steps): 33 to 43 s each on 16 vCPUs (AMD EPYC).", "r²SCAN+rVV10 single point for the elastic constants, 4 runs (7 atoms): from 4 s (256 k-points) to 6 s (500 k-points) on 4 vCPUs, summing to 20 s.", "r²SCAN+rVV10 single point for the elastic constants, 2 runs (7 atoms, 17×17×17 k-mesh): 10 s each on 16 vCPUs (AMD EPYC).", "HSE06+D3 single point for the elastic constants, 2 runs (7 atoms, 500 k-points): 56 to 65 s each on 16 vCPUs (AMD EPYC).", "Together these used 73 vCPU-minutes."]}}